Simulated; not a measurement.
{"formula": "Ca3Cu2Ga2", "space_group": "Pbcm", "property": "Bader charges", "method": {"name": "r²SCAN, with Bader's analysis of the density", "program": "our DFT code", "known_error": "In our tests on over 100 crystals, our DFT code's and VASP's mean charges of an element differed by 0.01 e in the median, and by about 0.3 e at most, in perchlorates, where our DFT code's match a calculation with all the electrons."}, "notes": ["Sites are numbered by element in the order of the structure's list, and are given only where an element's atoms differ by 0.05 e or more.", "A Bader charge is not an oxidation state: in a salt it's usually smaller, and in an alloy it also counts how the atoms share the space.", "Our own script averages the atoms' charges, and gives any maximum of the density on a bond between two like atoms of a non-metal or metalloid to those atoms.", "Electrons between the atoms, as in an electride, count as an atom's unless the density has a maximum there."], "structure": {"cell": {"a": 5.677, "b": 8.165, "c": 13.269}, "sites": [["Ca", "4d", 0.1548, 0.2383, 0.25], ["Ca", "8e", 0.3646, 0.6144, 0.6025], ["Cu", "8e", 0.1153, 0.5275, 0.0861], ["Ga", "4c", 0.13, 0.25, 0], ["Ga", "4d", 0.3242, 0.5853, 0.25]], "relaxed_in": "r²SCAN", "starting_structure": "a calculated one from the Alexandria database"}, "values": {"mean_charges_e": {"Ca": 1.32, "Cu": -0.82, "Ga": -1.16}, "charges_of_unlike_sites_e": {"Ga1": -0.88, "Ga2": -1.44}, "mean_basin_volumes_Å3": {"Ca": 15.4, "Cu": 22.7, "Ga": 31.1}}, "ground_state": {"method": "r²SCAN", "program": "our DFT code", "energy_above_hull_meV_per_atom": 1, "magnetic_order": "none"}, "run_times": {"this_property": ["Our DFT code, r²SCAN single point with Bader charges (28 atoms, 150 k-points): 61 s on 16 vCPUs (Intel Xeon)."]}}